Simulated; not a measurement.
{"formula": "Cu4CrS4", "space_group": "I-42m", "property": "magnetocrystalline anisotropy and orbital moments", "method": {"name": "r²SCAN with spin–orbit coupling, in the projected form, by second variation, summed by tetrahedra", "program": "dft", "known_error": "On 20 ferromagnetic metals in our tests, given their measured structures and orders, it had the measured easy direction for 16 and the anisotropy constant within a factor of two for 10, but another order can reverse its sign. r²SCAN has no unique form for spins that can tilt. On 60 random magnets with small cells, in the DFT code but with smearing, older PAW data and coarser k-meshes, the spin–orbit part in its multicollinear form, which we trust less, differed from the projected form's by a median of 21%, and had the other sign for 6. In the projected form, second variation came within 10% of self-consistent runs for 56 of the 58 of those that had both."}, "notes": ["The anisotropy is for 0 K, and includes the dipolar energy. We haven't tested the orbital moments against measurements.", "An element's sites are numbered as they come in the structure.", "The remaining notes are on the crystal's structure and ground state.", "r²SCAN can give a metal moments that are too large, or that the real one lacks, and can choose the wrong order."], "caution": "Some of these results are doubtful; see the notes after them.", "values": {"anisotropy_constant_MJ_per_m3": 0.06, "anisotropy_energy_meV_per_magnetic_atom": 0.057, "easy_axis": "c", "direction_is_clear_of_the_k_point_error": false, "spin_magnetisation_T": 0.15, "orbital_moments_μB": {"spins along c": {"Cu1": 0.008, "Cu2": 0.008, "Cr": -0.048}, "spins along a": {"Cu1": 0.008, "Cu2": 0.008, "Cr": -0.042}}}, "structure": {"cell": {"a": 5.398, "c": 10.4}, "sites": [["Cu", "4c", 0, 0.5, 0], ["Cu", "4e", 0, 0, 0.2633], ["Cr", "2a", 0, 0, 0], ["S", "8i", 0.2391, 0.2391, 0.1254]], "relaxed_in": "r²SCAN", "starting_structure": "a calculated one from the Alexandria database"}, "ground_state": {"method": "r²SCAN", "program": "dft", "energy_above_hull_meV_per_atom": 73, "magnetic_order": "ferromagnetic"}, "notes_on_the_results": {"notes": ["Spin–orbit coupling is added to the collinear state by second variation. In r²SCAN the spin moments within atomic spheres are Cu1 −0.06, Cu2 −0.07, Cr 2.18, S −0.04 μB.", "The easy axis comes out as c. Spins at right angles to it, along a, cost 0.057 meV per magnetic atom more, so K = 0.060 MJ/m³, to within about 0.037 from the k-points and how they are summed. K is too near its error, so which direction is easier isn't settled.", "In meV per magnetic atom, the energy along a less that along c is made of +0.067 from spin–orbit coupling in second variation with smearing, −0.008 from removing the smearing and −0.002 from the dipolar fields between the atoms (without a sample's shape). Half the change in each element's spin–orbit energy is Cu −0.018, Cr +0.086, S +0.001. That splits what two elements cause together equally between them, and would add up to the first part if second order were exact.", "Orbital moments are means over a site's atoms, projected on orthogonalised (Löwdin) atomic orbitals, in second variation, and positive where parallel to the atom's spin.", "The anisotropy field 2|K|/M would be 0.98 T and the hardness 1.79, but no field, magnetic hardness or energy product is given as a value, since K's sign isn't settled.", "The dipolar part is summed over the spin density of the run without spin–orbit coupling. It leaves out each atom's field on itself, taking an atom to be all the points that lie nearest to it. With touching spheres as the atoms, it would be −0.001 meV per magnetic atom, in place of −0.002.", "In its projected form, r²SCAN sees the spin density only along the direction that is being tested, so a tilt of the spins away from that direction has no exchange field.", "The finest k-mesh has 1,960 points. The directions' energies are summed on it by tetrahedra, which have no smearing but converge more slowly with the k-mesh. The density, the spin and orbital moments and the elements' shares have a Gaussian smearing of 0.1 eV. The PAW data and the cutoff, of 528 eV, are the defaults of the DFT code."]}, "run_times": {"this_property": ["r²SCAN single point (9 atoms, 245 k-points, spin-polarised): 15 s on 4 vCPUs (Intel Xeon).", "NumPy and SciPy, dipolar sum over the spin density: 4 s on 4 vCPUs (Intel Xeon).", "r²SCAN single point with force-theorem magnetic anisotropy, continued from the converged state (9 atoms, 245 k-points, 1,960-point k-mesh for the non-self-consistent bands, spin-polarised): 2.1 min on 4 vCPUs (Intel Xeon).", "Together these used 9.7 vCPU-minutes."]}}